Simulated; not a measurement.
{"formula": "TaSi2", "space_group": "P6_422", "property": "a structure, formation energy and energy above competing phases from up to four learned potentials", "method": {"name": "a look by learned potentials, starting from the crystal as relaxed in r²SCAN", "program": "UPET 0.3.1; MACE 0.3.16; ASE 3.30", "run_in": "the learned potential PET-MAD", "as_run": ["Learned potentials relaxed the crystal again, with its symmetry kept, so the structure and all values here come from their relaxations and not from DFT's. They give no moments and no gap. This is PET-MAD's structure."], "in_general": "Up to four learned potentials, and not DFT, relax the crystal, its elements and its likeliest competing phases: PET-MAD 1.6 and PET-OMATPES, which learned r²SCAN, and PET-OMat and MACE-MPA-0, which learned PBE. The first that suits it gives the values. None has dispersion or tells magnetic orders apart. For nine in ten dense, nonmagnetic crystals, volume was within 1% of r²SCAN's, and energy above competing phases within 25 meV per atom. ASE relaxes each structure, and our own scripts compare their energies. A gas is taken as a solid, with a fixed correction to r²SCAN's gas in the potentials that learned that functional."}, "notes": ["potential | learned from | space group | volume (Å³ per atom) | formation energy (eV per atom) | height above the lowest mixture (meV per atom)", "Fixed settings of the potentials' relaxations of a crystal and its competing phases, unless a run says otherwise: BFGS moves the atoms and the cell together, in steps of up to 0.15 Å, until the forces are under 0.003 eV/Å or ten energies in a row lie within 0.04 meV per atom. It stops after 300 steps, or fewer in a cell of over 20 atoms, and has then settled only if its energy moved by under 2 meV per atom in the last fifth of those steps."], "structure": {"cell": {"a": 4.779, "c": 6.555}, "sites": [["Ta", "3c", 0.5, 0, 0], ["Si", "6i", 0.1583, 0.3166, 0]], "relaxed_in": "r²SCAN", "starting_structure": "a measured one from the Crystallography Open Database"}, "values": {"volume_in_a_learned_potential_at_its_own_relaxed_structure_in_Å³_per_atom": 14.23, "formation_energy_in_a_learned_potential_at_its_own_relaxed_structures_in_eV_per_atom": -0.46, "energy_above_competing_phases_in_a_learned_potential_at_its_own_relaxed_structures_in_meV_per_atom": -102}, "notes_on_the_results": {"notes": ["Learned potentials relaxed the crystal again, with its symmetry kept, so the structure and all values here come from their relaxations and not from DFT's. They give no moments and no gap. This is PET-MAD's structure.", "Relaxed TaSi₂: space group P6_422, 9 atoms in the primitive cell, 14.23 Å³ per atom, 9.23 g/cm³", "{\"group\": \"P6_422\", \"cell\": {\"a\": 4.746, \"c\": 6.565}, \"sites\": [[\"Ta\", \"3c\", 0.5, 0, 0], [\"Si\", \"6i\", 0.159, 0.318, 0]]}", "Neighbours: Ta has 10 Si (4 at 2.60, 4 at 2.71 and 2 at 2.80 Å) and 4 Ta at 3.23 Å. Si has 5 Si (2 at 2.55, 1 at 2.61 and 2 at 2.81 Å) and 5 Ta (2 at 2.60, 2 at 2.71 and 1 at 2.80 Å).", "PET-MAD | r²SCAN | P6_422 | 14.23 | −0.460 | −102", "PET-OMATPES | r²SCAN | P6_422 | 14.43 | −0.454 | −105", "PET-OMat | PBE | P6_422 | 14.70 | −0.467 | −142", "MACE-MPA-0 | PBE | P6_422 | 14.46 | −0.486 | −149", "Each potential's energies are on its own scale. It relaxed the elements too, and the listed phases that were likeliest to compete: 4 compounds of other formulas. In PET-MAD the energy above these competing phases is −102 meV per atom, which is the height above the mixture.", "In PET-MAD and MACE-MPA-0, the lowest mixture is 56% Ta₃Si₂ (structure by analogy, space group P4/mbm) and 44% elemental Si (space group Fd-3m), by atoms. In PET-OMATPES and PET-OMat, it is 53% Ta₅Si₃ (from the Materials Project, space group I4/mcm) and 47% elemental Si (space group Fd-3m), by atoms.", "Relaxing the crystal took 8 steps in PET-MAD, 7 steps in PET-OMATPES (from PET-MAD's result), 7 steps in PET-OMat and 8 steps in MACE-MPA-0."]}, "run_times": {"this_calculation": ["The learned potentials MACE-MPA-0, PET-MAD, PET-OMat and PET-OMATPES, relaxation in each, 10 runs: from 11 s (1 atom) to 41 s (22 atoms) on 4 vCPUs (AMD EPYC), summing to 4.9 min."]}}